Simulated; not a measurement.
{"formula": "Rb3LiNp2Se6", "space_group": "C2/m", "property": "magnetic ordering temperature, exchange couplings and magnons", "method": {"name": "r²SCAN linear response, with a classical Monte Carlo", "program": "The DFT code and UppASD 6.0.2", "known_error": "Our tests had too few crystals with such spins to give its error."}, "notes": ["These values belong to the calculated collinear order, which may well not be the real one, and another order would have others.", "The spins are turned slightly, with all the electrons free to relax, and the energy is mapped on E = −Σ J e·e over pairs of unit vectors, so a positive J favours parallel spins.", "The response is on a k-mesh of 32 points, with 252 empty bands and a smearing of 0.05 eV.", "The Curie–Weiss temperature is much rougher than an ordering temperature, and can have the wrong sign where couplings compete.", "With the same couplings, quantum spins S would have mean-field and Curie–Weiss temperatures (S + 1)/S times as large as these classical ones.", "The remaining notes are on the crystal's structure and ground state.", "A partly filled 5f shell has several states in r²SCAN, and a calculation can end in one that is up to 0.1 eV per atom above the lowest, with another gap and another ranking of the magnetic orders.", "The ground state's moments on neptunium are the spins alone, without the orbital moments that spin–orbit coupling brings. The real moments on neptunium, and their order, may be quite different, or they may vanish.", "r²SCAN puts the filled 5f levels of neptunium too high and the empty ones too low, so the real gap may be much wider than r²SCAN's.", "With spin–orbit coupling a gap in r²SCAN+rVV10 is usually too narrow, so it needn't be nearer the real one than the gap without.", "r²SCAN+rVV10 can choose the wrong magnetic order, or give one to a crystal that really has none."], "caution": "Some of these results are doubtful; see the notes after them.", "values": {"neel_temperature_K": null}, "structure": {"cell": {"a": 7.307, "b": 12.669, "c": 8.2, "beta": 107.08}, "sites": [["Rb", "2a", 0, 0, 0], ["Rb", "4g", 0, 0.3413, 0], ["Li", "2d", 0, 0.5, 0.5], ["Np", "4h", 0, 0.1673, 0.5], ["Se", "4i", 0.2197, 0, 0.6917], ["Se", "8j", 0.2391, 0.3264, 0.6972]], "relaxed_in": "r²SCAN+rVV10", "starting_structure": "a calculated one from the Alexandria database"}, "ground_state": {"method": "r²SCAN+rVV10", "program": "dft", "energy_above_hull_meV_per_atom": 11, "magnetic_order": "antiferromagnetic"}, "notes_on_the_results": {"notes": ["Because of the f moments of Np, none of the figures below is given as a value.", "In this calculation it is an insulator. Its spins are Np 3.00 μB, with what they induce around them. Spin–orbit coupling is left out, and the functional describes the f moments of Np badly, so what follows may be far from the truth.", "The chief couplings in meV, each with the first atom's number of such neighbours and how their spins lie: Np–Np +2.33 (2 at 4.21 Å, half opposed), +2.15 (1 at 4.24 Å, opposed), +0.09 (6 at 7.31 Å, 67% opposed).", "All of one atom's couplings add up to: Np −2.46 meV. In such a sum each counts as positive where it favours this order. The model fades them out between 7 and 14 Å, and each sum is of the faded ones, though the chief couplings are given whole. Pairs that the crystal's symmetry relates have different couplings in this order, which no Heisenberg model on a rigid lattice would give. The couplings are therefore averaged, and then add up to: Np −2.41 meV. In the model, parallel spins lie 4.9 meV per spin below this order, with the structure held.", "Cooled in UppASD, the model ends in another collinear order, 4.9 meV per spin below this order. In that state the Np–Np pairs at 4.21 Å that are opposed in this order have a mean cosine of +1.00, and the Np–Np pairs at 4.24 Å that are opposed in this order have a mean cosine of +1.00. That is for the averaged couplings. With those that were calculated, a small turn lowers this order's energy markedly, so a canted state or another order may lie lower.", "In a classical Monte Carlo (UppASD) the cooled state orders at 13 K, against 29 K in mean field. That state isn't the collinear order that was calculated. Couplings from small turns may not hold so far from the calculated order, so they suggest only that turning some spins would lower it. In one direction its order has next to no stiffness, since its layers or chains are hardly coupled or since couplings cancel, and a lone layer or chain of such spins never quite orders. So the Monte Carlo's figure is only an estimate: the temperature at which the order spreads across the finite sample that was simulated, or across one of its layers. Whether and where the real crystal orders would depend on its anisotropy and on quantum fluctuations, which are left out. The Curie–Weiss temperature is +28 K for these classical spins.", "In our tests this response put near neighbours' couplings up to about 4 meV too far in favour of the order that it started from. With couplings as weak as these, that can decide whether the order is stable, and raise its temperature and its magnons' energies and speeds.", "The remaining notes are on the crystal's structure and ground state.", "The ground state's band edges weren't searched for again with spin–orbit coupling, so its gap with that may be too wide."]}, "run_times": {"this_property": ["r²SCAN single point (24 atoms, 24 k-points, spin-polarised, light settings): 4.2 min on 16 vCPUs (Intel Xeon).", "r²SCAN single point with exchange couplings (24 atoms, 32 k-points, spin-polarised): 15 min on 32 vCPUs (Intel Xeon).", "UppASD, classical Heisenberg Monte Carlo temperature scan with the model's ground state (4 spins and 120 couplings per cell, supercells of some thousands of spins): 62 s on 16 vCPUs (AMD EPYC).", "Together these used 9.2 vCPU-hours."]}}